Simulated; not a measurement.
{"formula": "AgAlO2", "space_group": "Pna2_1", "property": "point defect", "of": {"defect": "interstitial H"}, "method": {"name": "r²SCAN supercell at one k-point, searched from several starting structures in PBEsol, corrected for its size, and set against HSE06's band edges", "program": "VASP 6.6.1, with our DFT code for the band edges and the permittivity, and pydefect 0.10.1 for the correction", "known_error": "Hydrogen's levels were 0.07 eV from measured ones on average in eight semiconductors; formation energies were 0.5 eV off for Schottky and Frenkel pairs, nearly all in halides, and a like calculation of neutral oxygen vacancies was 0.8 eV off."}, "notes": ["Charges from +1 to −1 were calculated, in a supercell of 64 atoms whose images lie 10.3 Å apart. There, at one mean-value k-point, away from Γ, VASP relaxed 13 defect structures with PBEsol, and then, with r²SCAN, the best at each charge that the defect held. A relaxation stops, often at its first step in the second functional, once it is predicted to gain under 4 meV more in the first or 8 meV in the second, and that gain is counted. One that runs out of steps may have up to 50 meV left. The size correction (after Kumagai and Oba) uses a static permittivity of 7.6 to 9.8 by axis.", "Only its likeliest places were calculated, so a lower one may have been missed. Only the nearest neighbours are listed, so longer bonds may be left out.", "The remaining notes are on the crystal's structure and ground state.", "A real form can lie above another if it is made at high pressure or temperature. DFT can also misrank two forms, as r²SCAN puts rutile above anatase, and hcp Co above bcc.", "r²SCAN puts Cu's and Ag's filled d levels too high, so such a compound's gap is typically 0.8 to 1.5 eV too narrow, and can close."], "structure": {"cell": {"a": 5.395, "b": 6.97, "c": 5.417}, "sites": [["Ag", "4a", 0.053, 0.135, 0], ["Al", "4a", 0.0643, 0.6245, -0.0002], ["O", "4a", 0.0313, 0.5682, 0.3145], ["O", "4a", 0.1217, 0.1735, 0.4355]], "relaxed_in": "r²SCAN", "starting_structure": "a measured one from the Crystallography Open Database"}, "values": {"host_band_gap_eV": 2.39, "stable_charges": [1, 0], "transition_levels": [{"charges": "+1/0", "above_valence_band_eV": 2.32, "below_conduction_band_eV": 0.07, "kind": "shallow donor"}], "formation_energy_with_fermi_level_at_valence_band_top_eV": {"+1": -0.16, "0": 2.16, "-1": 5.17}, "formation_energy_with_fermi_level_in_mid_gap_eV": 1.03, "growth_for_these_energies": {"chemical_potentials_from_elements_at_0_K_eV": {"H": -1.57}, "in_equilibrium_with": ["the phases into which the crystal would decompose, in its place", "solid Al₂O₃ from the Materials Project", "solid Ag₃O from the Materials Project", "solid AlO(OH) from the Materials Project"]}}, "ground_state": {"method": "r²SCAN", "program": "our DFT code", "energy_above_hull_meV_per_atom": 83, "magnetic_order": "none"}, "notes_on_the_results": {"notes": ["Aligned by the mean electrostatic potential, HSE06's valence-band top lies 0.87 eV below r²SCAN's, and its conduction-band bottom 0.27 eV above r²SCAN's, whose gap is 1.25 eV with the supercell's settings. Unless it is said below, a deep level stays put while those edges move, so its depth changes by that edge's shift.", "The level (+1/0) is shallow: no deeper state of its electron was found by a search that began in PBEsol, and a hydrogen-like model with a calculated band mass of 0.39 free-electron masses binds it by roughly 0.069 eV. No negative state was found to be stable in the gap (though the crossing (+1/−1) lies only 0.28 eV inside the conduction band).", "At a charge of +1, it has 1 O at 1.00 Å.", "At a charge of −1 it or the atoms near it can rearrange, but the best such structure that was found misses being stable by 0.63 eV where it comes nearest: it has 2 Ag at 1.74 to 1.78 Å.", "By these energies the crystal can't form from O₂ at 1000 K and 1 bar (−1.10 eV for O), so, of the growths that its competing phases allow, the one that needs the least of that gas is taken, whether or not it is the best. These energies put the crystal 24 meV per atom above its competing phases of other formulas, which is within the functional's error, so it is taken as level with them, which narrows the chemical potentials' range or fixes them. From H₂ gas at 1000 K and 1 bar, whatever else that would form, H⁺ costs −1.02 eV with the Fermi level at the valence-band top.", "Steam and hydrogen's other gaseous compounds are counted only as solids at 0 K, so in a crystal that hydrogen reduces easily the true formation energy is higher. With the Fermi level less than 0.16 eV above the valence-band top its energy is below zero, so it would form until it had pushed the Fermi level back.", "The remaining notes are on the crystal's structure and ground state.", "The crystal lies 83 meV per atom above another structure of this formula, a measured one (COD 1509232) in space group P6_3/mmc."]}, "run_times": {"this_property": ["Our DFT code, r²SCAN single point (16 atoms, 54 k-points): 9 s on 4 vCPUs (AMD EPYC).", "Our DFT code, HSE06 single point (16 atoms, 90 k-points): 58 s on 16 vCPUs (AMD EPYC).", "Our DFT code, r²SCAN single point with band energies (16 atoms, 108 k-points, bands at 4 k-points): 19 s on 4 vCPUs (AMD EPYC).", "Our DFT code, r²SCAN DFPT Γ-point phonons, permittivity and Born charges with their ground state (16 atoms, 96 k-points, further k-points of its own for the field's response): 84 s on 16 vCPUs (AMD EPYC).", "pydefect, finite-size charge corrections, 13 runs: 2 to 3 s each on 4 vCPUs (AMD EPYC), summing to 33 s.", "Its runs, timed or not, include those on the perfect crystal, and any on an element, but not those behind its hull of competing phases."]}}